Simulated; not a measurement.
{"material": "amorphous SiO₂/largely crystalline HfO₂ with an oxide layer of 75% Zr and 25% Sr", "family": "dipole layers between amorphous silica and largely crystalline hafnia", "design": {"dopant": "Sr", "codopant": "Zr", "share": 75}, "added_cations_1e14_per_cm2": {"Sr": 1.81, "Zr": 5.44}, "method": "Learned potentials made this structure. NEP89 quenched the two films, and PET-MAD relaxed them, and then, with every mass set to 25 u, melted the middle of the stack at 5000 K, held it at 3200 K for 4.5 ps, cooled it to 1400 K in 9 ps and then to 100 K, and relaxed it. r²SCAN at 500 eV (PAW, Γ point, dipole correction) then relaxed it for up to 12 steps, towards 0.12 eV/Å. Atoms tagged 0 stayed where the potentials put them, and those tagged 2 moved as one body. The undoped stacks' and crystalline oxides' values were calculated beforehand in the DFT code, with the same PAW files. A threshold shift is the vacuum step of a blank, which is the same stack with a layer of HfO₂, less this stack's.", "check_against_measurements": "This method missed its check: for six elements, differences between mean shifts were 0.32 V off, where 0.25 was allowed and predicting no change gives 0.44. That supports a large change's direction, and not its size. The other quantities are unchecked. Measured with Sr alone, in other stacks: the most negative of five caps of unknown dose (Kirsch et al., Applied Physics Letters, 2008), whose shifts were 0.25 to 0.6 V in size (Sivasubramani et al., VLSI Symposium 2007). No measured shift was compared for Zr.", "limits": "There is no silicon channel, gate metal or fixed charge, and the layer was put at the interface by hand. The potentials have no explicit long-range electrostatics. PET-MAD's energies favour large dipoles more than r²SCAN's do, so it probably exaggerates differences between layers. The slab's free faces can set its gap. The melt's height is fixed by an assumed volume for each oxide, which the added thickness mostly repeats.", "note": "This is one small glass. Its step scatters from glass to glass by 0.6 to 1.2 V, depending on the layer, so only the mean of many is a prediction. A state's shares are as the DFT code divides it among the atoms, and another division would give other shares.", "zero_of_the_shifts": "The blank only adds HfO₂ to HfO₂, which should shift nothing, yet its vacuum step lies 0.26 ± 0.05 V from that of the stack with no layer, for an unknown cause. So the zero of these shifts is unsure by about that much, and those from the blank were mostly more negative than the measured ones.", "threshold_shift_of_all_cells_V": {"mean": -0.429, "standard_error": 0.064, "cells": 127, "mean_from_the_stack_with_no_layer": -0.161}, "r2SCAN": {"vacuum_step_hafnia_less_silica_eV": -1.877, "slab_gap_eV": 4.036, "highest_filled_state_shares": {"O": 0.96, "Si": 0.02, "Hf": 0.01, "Sr": 0.0, "Zr": 0.01}, "lowest_empty_state_shares": {"O": 0.39, "Si": 0.0, "Hf": 0.6, "Sr": 0.0, "Zr": 0.0}, "threshold_shift_V": 0.233, "largest_force_left_eV_per_angstrom": 0.213, "dopants": {"Sr": {"effective_coordination_number": 4.86, "oxygen_bond_angstrom": 2.502, "share_of_its_oxygens_on_Si": 0.44, "share_of_its_oxygens_on_Hf": 0.67}, "Zr": {"effective_coordination_number": 4.87, "oxygen_bond_angstrom": 2.06, "share_of_its_oxygens_on_Si": 0.12, "share_of_its_oxygens_on_Hf": 0.71}}, "Si_O_Si_bridges": 44, "oxygens_on_one_Si": 8, "O_O_bonds": 0}, "structure_from_the_learned_potentials": {"cell_angstrom": [10.5, 10.5, 29.0], "elements": "O O O O O O Si Si Si O O O Si O Si Si Si Si O O O O O Si O O O Si O O Si O O O Si O O O Si O O Si O O O O O Si Si O Si O O O O O Si O O Si O Si O Si Si Si O O Si O O O O Hf Hf O Hf Hf O O Hf O O O Hf O O O O O O O Hf O Hf O O O O O Hf Hf O O O Hf Hf Hf O Hf O Hf O O O Hf O Hf O O O O O Hf O O O O O Hf O O Hf O Hf O O O Hf O O Hf Hf O O O Sr Zr Sr Zr O O Zr O O Zr Zr O O O O Zr O O O O", "tags": "1100110000001101000110000111010110110110110000010000101110000101010101111222211212222121212221212122212221121111211212122121111222121111111122121111111111111111111111", "positions_angstrom": [[1.5, 5.791, 12.05], [3.654, 5.33, 10.789], [2.245, 6.961, 5.99], [9.739, 0.756, 5.204], [0.333, 1.141, 11.022], [6.576, 0.058, 10.526], [4.377, 3.445, 6.772], [8.325, 4.834, 6.552], [2.793, 5.748, 6.918], [3.972, 4.904, 6.139], [1.731, 2.239, 8.842], [9.006, 8.667, 5.531], [3.953, 9.197, 11.383], [9.294, 9.289, 15.776], [6.05, 4.673, 8.78], [7.362, 0.634, 11.825], [5.438, 9.182, 6.608], [8.047, 7.608, 6.328], [8.058, 1.578, 6.974], [2.626, 2.035, 11.292], [3.893, 7.843, 10.491], [2.16, 9.079, 7.741], [0.265, 2.458, 6.78], [9.608, 6.411, 8.563], [4.755, 3.789, 8.332], [6.901, 3.833, 9.842], [3.924, 6.199, 13.452], [10.247, 10.129, 11.149], [3.973, 8.956, 5.932], [6.348, 4.686, 12.216], [6.451, 1.424, 6.852], [7.666, 2.258, 11.731], [9.651, 4.974, 12.612], [10.213, 9.863, 7.411], [0.117, 5.145, 11.347], [0.616, 3.73, 10.705], [1.187, 9.284, 5.333], [5.629, 6.123, 9.34], [3.79, 2.378, 12.332], [9.506, 5.06, 7.664], [9.818, 5.958, 10.141], [3.052, 5.342, 12.306], [5.422, 9.258, 8.251], [1.712, 4.614, 7.39], [3.032, 2.526, 6.658], [6.487, 8.022, 6.202], [5.645, 2.652, 6.14], [4.083, 6.478, 9.691], [9.346, 2.083, 6.114], [3.34, 6.514, 8.231], [2.411, 8.58, 6.205], [6.914, 4.845, 7.399], [6.804, 0.474, 13.342], [8.411, 7.38, 7.937], [0.303, 9.466, 9.803], [8.737, 10.353, 11.585], [1.306, 2.292, 10.423], [0.404, 7.352, 8.334], [8.251, 6.157, 5.615], [1.647, 2.975, 7.412], [6.047, 0.08, 6.048], [1.349, 9.101, 13.206], [5.942, 1.275, 8.385], [6.543, 3.358, 11.341], [10.173, 9.781, 5.79], [5.494, 0.007, 9.334], [8.738, 3.546, 5.63], [4.125, 10.364, 10.229], [0.667, 8.96, 8.354], [3.228, 3.824, 12.969], [0.105, 8.949, 12.215], [2.562, 9.372, 12.196], [3.616, 9.006, 15.221], [2.122, 4.574, 22.264], [9.119, 4.568, 22.27], [0.37, 0.433, 21.972], [0.376, 7.158, 23.366], [7.341, 8.29, 19.617], [5.669, 9.554, 20.112], [7.373, 5.683, 21.985], [0.75, 9.264, 15.868], [7.373, 0.434, 21.979], [5.625, 6.014, 23.796], [0.355, 3.154, 21.781], [3.872, 1.905, 23.365], [0.422, 7.023, 17.947], [2.12, 0.765, 23.782], [1.81, 0.35, 16.441], [5.619, 3.202, 23.75], [2.19, 7.075, 19.766], [2.13, 8.458, 23.728], [3.889, 8.407, 21.777], [0.367, 1.906, 23.364], [9.936, 3.092, 15.024], [3.88, 7.16, 23.365], [0.297, 9.587, 18.09], [9.126, 8.455, 23.742], [7.68, 6.652, 14.128], [2.126, 6.018, 23.788], [2.114, 3.204, 23.731], [5.626, 9.82, 22.261], [0.399, 8.19, 19.625], [9.122, 0.76, 23.79], [3.875, 0.434, 21.97], [5.63, 8.456, 23.74], [7.382, 3.095, 19.539], [2.136, 0.351, 18.367], [5.625, 4.569, 22.273], [9.09, 7.112, 19.722], [4.018, 3.274, 19.679], [2.092, 9.625, 20.084], [9.176, 5.754, 18.177], [5.617, 0.759, 23.788], [3.783, 7.174, 17.721], [3.183, 1.957, 18.524], [7.37, 1.906, 23.372], [1.395, 7.943, 14.388], [9.121, 9.819, 22.263], [5.659, 1.938, 19.407], [9.128, 6.012, 23.794], [3.88, 3.155, 21.784], [5.588, 0.816, 16.128], [3.877, 5.682, 21.98], [5.089, 10.148, 14.351], [6.331, 8.826, 15.269], [5.726, 4.385, 20.117], [0.467, 1.594, 18.57], [9.113, 3.203, 23.748], [7.368, 3.153, 21.787], [2.124, 9.824, 22.257], [5.344, 6.02, 15.894], [0.372, 5.68, 21.979], [2.085, 5.741, 18.132], [3.962, 9.828, 18.202], [3.919, 8.298, 19.561], [9.136, 9.598, 20.151], [9.196, 6.041, 16.153], [9.088, 4.42, 20.041], [0.234, 3.213, 19.699], [2.099, 4.144, 20.094], [0.37, 8.405, 21.78], [7.378, 7.16, 23.372], [9.178, 0.494, 18.673], [7.379, 8.404, 21.782], [0.951, 10.383, 14.155], [5.034, 9.164, 12.558], [1.679, 2.118, 14.802], [7.882, 7.856, 15.807], [7.808, 1.719, 15.265], [5.75, 0.415, 18.038], [0.347, 4.48, 18.128], [2.167, 5.826, 16.143], [9.145, 4.782, 14.54], [7.461, 9.743, 18.173], [7.256, 4.047, 14.706], [5.636, 5.779, 18.018], [3.537, 7.056, 15.457], [3.897, 1.358, 13.578], [7.406, 7.155, 17.736], [9.013, 1.892, 20.081], [5.62, 7.074, 19.596], [6.116, 5.519, 13.979], [5.134, 2.552, 11.47], [3.934, 4.629, 18.186], [7.363, 4.569, 18.071], [7.778, 1.753, 17.858]]}, "structure_after_r2SCAN": {"cell_angstrom": [10.5, 10.5, 29.0], "elements": "O O O O O O Si Si Si O O O Si O Si Si Si Si O O O O O Si O O O Si O O Si O O O Si O O O Si O O Si O O O O O Si Si O Si O O O O O Si O O Si O Si O Si Si Si O O Si O O O O Hf Hf O Hf Hf O O Hf O O O Hf O O O O O O O Hf O Hf O O O O O Hf Hf O O O Hf Hf Hf O Hf O Hf O O O Hf O Hf O O O O O Hf O O O O O Hf O O Hf O Hf O O O Hf O O Hf Hf O O O Sr Zr Sr Zr O O Zr O O Zr Zr O O O O Zr O O O O", "tags": "1100110000001101000110000111010110110110110000010000101110000101010101111222211212222121212221212122212221121111211212122121111222121111111122121111111111111111111111", "positions_angstrom": [[1.462, 5.926, 11.98], [3.603, 5.436, 10.685], [2.245, 6.961, 5.99], [9.739, 0.756, 5.204], [0.196, 1.25, 10.941], [6.238, 0.067, 10.609], [4.377, 3.445, 6.772], [8.325, 4.834, 6.552], [2.793, 5.748, 6.918], [3.972, 4.904, 6.139], [1.731, 2.239, 8.842], [9.006, 8.667, 5.531], [3.76, 9.314, 11.218], [9.403, 9.698, 15.416], [6.05, 4.673, 8.78], [7.255, 0.606, 11.722], [5.438, 9.182, 6.608], [8.047, 7.608, 6.328], [8.058, 1.578, 6.974], [2.475, 2.072, 11.412], [4.077, 7.937, 10.431], [2.16, 9.079, 7.741], [0.265, 2.458, 6.78], [9.608, 6.411, 8.563], [4.755, 3.789, 8.332], [6.96, 3.851, 9.811], [3.934, 6.453, 13.23], [10.112, 10.233, 11.007], [3.973, 8.956, 5.932], [6.251, 4.692, 12.166], [6.451, 1.424, 6.852], [7.486, 2.252, 11.79], [9.638, 4.992, 12.518], [10.213, 9.863, 7.411], [0.122, 5.22, 11.285], [0.644, 3.821, 10.639], [1.187, 9.284, 5.333], [5.668, 6.133, 9.327], [3.774, 2.58, 12.208], [9.506, 5.06, 7.664], [9.773, 6.014, 10.134], [3.036, 5.533, 12.194], [5.422, 9.258, 8.251], [1.712, 4.614, 7.39], [3.032, 2.526, 6.658], [6.487, 8.022, 6.202], [5.645, 2.652, 6.14], [4.138, 6.561, 9.637], [9.346, 2.083, 6.114], [3.34, 6.514, 8.231], [2.411, 8.58, 6.205], [6.914, 4.845, 7.399], [6.884, 0.321, 13.263], [8.411, 7.38, 7.937], [0.333, 9.498, 9.793], [8.555, 10.449, 11.079], [1.253, 2.343, 10.394], [0.404, 7.352, 8.334], [8.251, 6.157, 5.615], [1.647, 2.975, 7.412], [6.047, 0.08, 6.048], [1.214, 9.222, 12.98], [5.942, 1.275, 8.385], [6.464, 3.393, 11.27], [10.173, 9.781, 5.79], [5.351, 0.039, 9.279], [8.738, 3.546, 5.63], [3.887, 10.446, 10.017], [0.667, 8.96, 8.354], [3.212, 4.023, 12.835], [-0.203, 9.172, 12.222], [2.25, 9.231, 11.765], [3.389, 9.455, 15.181], [2.27, 5.356, 21.847], [9.267, 5.35, 21.853], [0.518, 1.214, 21.555], [0.523, 7.939, 22.948], [7.505, 9.03, 19.196], [5.821, 10.325, 19.686], [7.521, 6.465, 21.568], [0.908, 9.648, 15.666], [7.521, 1.216, 21.562], [5.772, 6.796, 23.379], [0.502, 3.936, 21.364], [4.019, 2.686, 22.948], [0.747, 7.885, 17.41], [2.268, 1.546, 23.365], [1.832, 0.936, 16.053], [5.766, 3.984, 23.333], [2.309, 7.787, 19.445], [2.278, 9.239, 23.311], [4.037, 9.188, 21.36], [0.514, 2.688, 22.947], [9.925, 3.424, 14.95], [4.028, 7.941, 22.948], [0.369, 10.343, 17.723], [9.274, 9.237, 23.325], [7.704, 6.971, 13.781], [2.274, 6.8, 23.371], [2.261, 3.986, 23.314], [5.773, 10.601, 21.844], [0.575, 8.949, 19.209], [9.27, 1.541, 23.373], [4.022, 1.216, 21.553], [5.778, 9.238, 23.323], [7.529, 3.81, 19.145], [2.286, 1.062, 17.924], [5.772, 5.35, 21.856], [9.294, 7.882, 19.282], [4.176, 3.94, 19.281], [2.21, 10.377, 19.673], [9.258, 6.469, 17.818], [5.764, 1.541, 23.371], [3.938, 7.758, 17.418], [3.486, 2.565, 18.09], [7.517, 2.687, 22.955], [1.386, 8.153, 14.196], [9.269, 10.6, 21.846], [5.83, 2.66, 19.155], [9.276, 6.794, 23.377], [4.027, 3.937, 21.367], [5.7, 1.204, 15.842], [4.025, 6.463, 21.563], [4.989, 10.439, 14.284], [6.084, 8.926, 15.097], [5.858, 5.148, 19.681], [0.671, 2.333, 18.238], [9.26, 3.984, 23.331], [7.515, 3.934, 21.37], [2.271, 10.605, 21.84], [5.396, 6.355, 15.637], [0.519, 6.462, 21.562], [2.246, 6.393, 17.832], [4.069, 10.455, 17.823], [4.046, 8.974, 19.174], [9.269, 10.371, 19.758], [9.292, 6.642, 15.811], [9.213, 5.182, 19.666], [0.362, 3.96, 19.305], [2.244, 4.864, 19.663], [0.517, 9.187, 21.362], [7.525, 7.941, 22.955], [9.323, 1.24, 18.277], [7.527, 9.186, 21.365], [1.084, 10.6, 13.834], [4.632, 9.472, 12.54], [1.53, 2.435, 14.263], [7.941, 8.334, 15.34], [7.826, 2.035, 14.888], [5.849, 1.099, 17.803], [0.448, 5.272, 17.782], [2.367, 6.226, 15.87], [9.173, 5.124, 14.435], [7.609, 10.464, 17.786], [7.31, 4.415, 14.618], [5.752, 6.44, 17.72], [3.624, 7.488, 15.143], [4.021, 1.674, 13.5], [7.547, 7.828, 17.368], [9.175, 2.656, 19.674], [5.785, 7.835, 19.245], [6.145, 5.811, 13.789], [4.996, 2.688, 11.183], [4.073, 5.263, 17.827], [7.543, 5.267, 17.694], [7.84, 2.449, 17.515]]}, "run_times": ["melt and quench of 2 cells with the learned potential PET-MAD, 64 runs (166 atoms): 2,000 to 5,212 s each on 4 vCPUs (AMD EPYC, Intel Xeon).", "r²SCAN relaxation, 128 runs (166 atoms): 101 to 847 s each on 16 vCPUs (AMD EPYC, Intel Xeon).", "HSE06 single point, 4 runs (166 atoms): 490 to 643 s each on 16 vCPUs (AMD EPYC)."]}